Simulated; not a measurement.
{"formula": "La4MgGa", "space_group": "Pm", "property": "electric field gradients and quadrupole couplings", "method": {"name": "r²SCAN", "program": "dft", "known_error": "In our tests on 74 crystals, none a known magnet or with a U, 83 quadrupole couplings lay typically 10% from the measured ones, but small ones can be far off, and in four salts with nearly degenerate d orbitals Fe's Mössbauer splittings were mostly 1.6 to 3 times too large."}, "notes": ["The gradients are for atoms at rest. Vzz is the tensor's principal value of largest size. A coupling is the size of eQVzz/h, for the isotope's tabulated quadrupole moment Q (Stone, IAEA, INDC(NDS)-0833, 2021). A site's number counts its element's sites in the structure's order.", "The gradients are those of the magnetic state, whose order, uneven filling of the orbitals or slight distortion can give a site a gradient or an asymmetry that the structure's symmetry forbids. Where it makes a site's atoms differ, the largest is given. An NQR line leaves out the hyperfine field of that order, which would split it."], "caution": "Some of these results are doubtful; see the notes after them.", "values": {"sites": {"La1": {"Vzz_1e21_V_per_m2": 11.1, "asymmetry": 0.26, "isotope": "139La", "quadrupole_coupling_size_MHz": 55.4, "highest_NQR_line_MHz": 11.8}, "La2": {"Vzz_1e21_V_per_m2": -5.21, "asymmetry": 0.8, "isotope": "139La", "quadrupole_coupling_size_MHz": 25.9, "highest_NQR_line_MHz": 5.18}, "La3": {"Vzz_1e21_V_per_m2": 8.14, "asymmetry": 0.87, "isotope": "139La", "quadrupole_coupling_size_MHz": 40.6, "highest_NQR_line_MHz": 7.98}, "La4": {"Vzz_1e21_V_per_m2": -16.3, "asymmetry": 0.69, "isotope": "139La", "quadrupole_coupling_size_MHz": 81.0, "highest_NQR_line_MHz": 16.5}, "Mg": {"Vzz_1e21_V_per_m2": 0.71, "asymmetry": 0.89, "isotope": "25Mg", "quadrupole_coupling_size_MHz": 3.42, "highest_NQR_line_MHz": 0.92}, "Ga": {"Vzz_1e21_V_per_m2": 6.86, "asymmetry": 0.07, "Vzz_axis": "at 50° to its shortest bond (to La)", "isotope": "69Ga", "quadrupole_coupling_size_MHz": 28.4, "highest_NQR_line_MHz": 14.2}}}, "structure": {"cell": {"a": 3.768, "b": 5.506, "c": 8.887, "beta": 99.46}, "sites": [["La", "1a", 0, 0, 0], ["La", "1a", 0.3212, 0, 0.691], ["La", "1b", 0.1764, 0.5, 0.2253], ["La", "1b", 0.906, 0.5, 0.6159], ["Mg", "1a", 0.6873, 0, 0.359], ["Ga", "1b", 0.5207, 0.5, 0.9158]], "relaxed_in": "r²SCAN", "starting_structure": "a calculated one from the Alexandria database"}, "ground_state": {"method": "r²SCAN", "program": "dft", "energy_above_hull_meV_per_atom": 84, "magnetic_order": "ferromagnetic", "kind_of_order_is_decided_in_this_method": false}, "notes_on_the_results": {"notes": ["By Löwdin's projections, Ga's p orbital along the axis of Vzz holds 0.63 electrons, and the two across it 0.79 each on average. These counts move charge from anions to cations, so they compare only between sites with like neighbours, and to about 0.03 electron. In our tests an imbalance of under 0.2 electron followed the gradient poorly.", "At La1, La2, La3, La4 and Mg, a coarser mesh of k-points may change the gradient by up to a quarter, or by 0.04 × 10²¹ V/m² where it is small.", "Where the asymmetry is near 1, Vzz's sign and axis say little.", "The remaining notes are on the crystal's structure and ground state.", "Started from a learned potential's guess instead, DFT relaxes the crystal into another form, with space group Amm2 and 32.04 Å³ per atom, which is 31 meV per atom lower, and which the energy above the hull doesn't count.", "The magnetic order is undecided, since a rougher run with opposed spins, which are slight within the atomic spheres, ended near or below parallel spins and wasn't followed up. DFT often gives a metal weak moments that the real one lacks, so this one's may not be real."]}, "run_times": {"this_property": ["r²SCAN single point with electric field gradients, 2 runs (6 atoms, spin-polarised): 90 s (1,008 k-points) and 4.3 min (2,160 k-points) on 16 vCPUs (AMD EPYC).", "r²SCAN single point (6 atoms, 528 k-points, spin-polarised): 83 s on 16 vCPUs (AMD EPYC).", "Together these used 1.9 vCPU-hours."]}}